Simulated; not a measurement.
{"material": "amorphous Lu₀.₉Si₀.₁O₁.₅₅ on GaN", "family": "amorphous insulators on GaN and silicon carbide", "design": {"channel": "GaN", "host": "Lu", "guest": "Si", "share": 0.1, "nitrogen": 0}, "what": "one periodic stack of amorphous Lu₀.₉Si₀.₁O₁.₅₅ and GaN(0001), with two interfaces", "formula": "Ga120Lu36H18N120O71Si4", "method": "Quenched from the melt with the learned potential PET-MAD, and partly relaxed in r²SCAN with the channel's inner planes held. The barriers use this stack's line-up, HSE06 edges for the channel, and dielectric-dependent PBE0 edges for the vibrating glass. The channel is two mirrored halves, whose backs are capped with hydrogen and face each other across a gap.", "check_against_measurements": {"summary": "Barriers for holes were compared with 18 photoemission values from three groups, mostly of simple oxides on GaN. A change of insulator within one group's values was 0.63 eV off, against 1.03 eV for predicting no change, but among the metal oxides alone it was hardly better than predicting no change. Barriers for electrons failed the same check (1.6 eV off, no better than no change), and oxynitrides, the interface's own dipole and the other properties are unchecked.", "properties": {"barrier for holes": {"bar": "missed, with an error in a change of 0.63 eV, where 0.5 was allowed and predicting no change gives 1.03", "least_change_taken_as_resolved": "0.65 eV"}}, "failed": {"barrier for electrons": "an error in a change of 1.63 eV, against a bar of 0.50 and 1.60 for predicting no change"}}, "known_limit": "Against 12 measured cases on GaN and SiC, ten of this method's conduction edges were within about 0.8 eV, as often high as low. MgO's was about 3 eV too low, and that of an oxide of Al and Ti 1.5 eV too high. So a change in the barrier for electrons between insulators was no better than predicting none.", "caveats": ["By our own rule, a cell is partly crystallised if its cations' strongest Bragg peak is over half a perfect crystal's. Glassy ones have 0.15 to 0.4 of it, and some lie between.", "The hybrid's gaps of these glasses can miss those of real films by about 2 eV either way. Silica's is 9.9 eV against a measured 8.9 (Afanas'ev and Stesmans, 2000), and MgO's barriers on GaN are 2.3 eV for holes and 0.1 for electrons, against a measured 1.2 and 2.8 (Supardan and colleagues, 2019)."], "quench_ps": 13.8, "partly_crystallised": false, "strongest_bragg_peak_of_the_cations": 0.278, "barriers_ev": {"electrons": 1.276, "holes": 1.448}, "r2scan_gap_at_one_k_point_ev": 2.427, "largest_force_left_ev_angstrom": 0.067, "structure_from_learned_potential": {"lattice_angstrom": [[9.567, 5.524, 0.0], [-9.567, 5.524, 0.0], [0.0, 0.0, 45.042]], "sites_fractional": [["Ga", 0.991, 0.4953, 0.6228], ["Ga", 0.1648, 0.8229, 0.6224], ["Ga", 0.9984, 0.0006, 0.6234], ["Ga", 0.1638, 0.3371, 0.6226], ["Ga", 0.3374, 0.6678, 0.621], ["Ga", 0.3285, 0.164, 0.6251], ["Ga", 0.499, 0.5007, 0.6149], ["Ga", 0.6644, 0.8379, 0.624], ["Ga", 0.4952, 0.9968, 0.6244], ["Ga", 0.6659, 0.3357, 0.6241], ["Ga", 0.8321, 0.67, 0.6234], ["Ga", 0.8306, 0.1663, 0.6231], ["N", 0.1642, 0.6579, 0.608], ["N", 0.3296, 0.9982, 0.6096], ["N", 0.1655, 0.1684, 0.6095], ["N", 0.3327, 0.499, 0.6071], ["N", 0.5004, 0.8362, 0.6078], ["N", 0.4963, 0.3307, 0.6098], ["N", 0.6653, 0.6701, 0.6087], ["N", 0.8326, 0.9999, 0.6088], ["N", 0.6622, 0.1674, 0.6097], ["N", 0.828, 0.502, 0.6085], ["N", 0.0001, 0.8337, 0.6092], ["N", 0.9948, 0.3325, 0.6079], ["Ga", 0.1659, 0.6652, 0.565], ["Ga", 0.3333, 0.9997, 0.566], ["Ga", 0.1666, 0.1667, 0.5659], ["Ga", 0.3313, 0.4997, 0.5638], ["Ga", 0.5007, 0.8345, 0.565], ["Ga", 0.4995, 0.3306, 0.5649], ["Ga", 0.6687, 0.6694, 0.5646], ["Ga", 0.8336, 0.0004, 0.5655], ["Ga", 0.6661, 0.1663, 0.566], ["Ga", 0.8329, 0.5002, 0.5654], ["Ga", 0.0005, 0.8339, 0.5656], ["Ga", 0.9989, 0.3331, 0.5652], ["N", 0.0, 0.5, 0.5511], ["N", 0.1667, 0.8333, 0.5511], ["N", 0.0, 0.0, 0.5511], ["N", 0.1667, 0.3333, 0.5511], ["N", 0.3333, 0.6667, 0.5511], ["N", 0.3333, 0.1667, 0.5511], ["N", 0.5, 0.5, 0.5511], ["N", 0.6667, 0.8333, 0.5511], ["N", 0.5, 0.0, 0.5511], ["N", 0.6667, 0.3333, 0.5511], ["N", 0.8333, 0.6667, 0.5511], ["N", 0.8333, 0.1667, 0.5511], ["Ga", 0.0, 0.5, 0.5076], ["Ga", 0.1667, 0.8333, 0.5076], ["Ga", 0.0, 0.0, 0.5076], ["Ga", 0.1667, 0.3333, 0.5076], ["Ga", 0.3333, 0.6667, 0.5076], ["Ga", 0.3333, 0.1667, 0.5076], ["Ga", 0.5, 0.5, 0.5076], ["Ga", 0.6667, 0.8333, 0.5076], ["Ga", 0.5, 0.0, 0.5076], ["Ga", 0.6667, 0.3333, 0.5076], ["Ga", 0.8333, 0.6667, 0.5076], ["Ga", 0.8333, 0.1667, 0.5076], ["N", 0.1667, 0.6667, 0.4934], ["N", 0.3333, 1.0, 0.4934], ["N", 0.1667, 0.1667, 0.4934], ["N", 0.3333, 0.5, 0.4934], ["N", 0.5, 0.8333, 0.4934], ["N", 0.5, 0.3333, 0.4934], ["N", 0.6667, 0.6667, 0.4934], ["N", 0.8333, 1.0, 0.4934], ["N", 0.6667, 0.1667, 0.4934], ["N", 0.8333, 0.5, 0.4934], ["N", 0.0, 0.8333, 0.4934], ["N", 1.0, 0.3333, 0.4934], ["Ga", 0.1667, 0.6667, 0.4499], ["Ga", 0.3333, 1.0, 0.4499], ["Ga", 0.1667, 0.1667, 0.4499], ["Ga", 0.3333, 0.5, 0.4499], ["Ga", 0.5, 0.8333, 0.4499], ["Ga", 0.5, 0.3333, 0.4499], ["Ga", 0.6667, 0.6667, 0.4499], ["Ga", 0.8333, 1.0, 0.4499], ["Ga", 0.6667, 0.1667, 0.4499], ["Ga", 0.8333, 0.5, 0.4499], ["Ga", 0.0, 0.8333, 0.4499], ["Ga", 1.0, 0.3333, 0.4499], ["N", 0.0, 0.5, 0.4357], ["N", 0.1667, 0.8333, 0.4357], ["N", 0.0, 0.0, 0.4357], ["N", 0.1667, 0.3333, 0.4357], ["N", 0.3333, 0.6667, 0.4357], ["N", 0.3333, 0.1667, 0.4357], ["N", 0.5, 0.5, 0.4357], ["N", 0.6667, 0.8333, 0.4357], ["N", 0.5, 0.0, 0.4357], ["N", 0.6667, 0.3333, 0.4357], ["N", 0.8333, 0.6667, 0.4357], ["N", 0.8333, 0.1667, 0.4357], ["Ga", 0.0, 0.5, 0.3923], ["Ga", 0.1667, 0.8333, 0.3923], ["Ga", 0.0, 0.0, 0.3923], ["Ga", 0.1667, 0.3333, 0.3923], ["Ga", 0.3333, 0.6667, 0.3923], ["Ga", 0.3333, 0.1667, 0.3923], ["Ga", 0.5, 0.5, 0.3923], ["Ga", 0.6667, 0.8333, 0.3923], ["Ga", 0.5, 0.0, 0.3923], ["Ga", 0.6667, 0.3333, 0.3923], ["Ga", 0.8333, 0.6667, 0.3923], ["Ga", 0.8333, 0.1667, 0.3923], ["N", 0.1667, 0.6667, 0.3781], ["N", 0.3333, 1.0, 0.3781], ["N", 0.1667, 0.1667, 0.3781], ["N", 0.3333, 0.5, 0.3781], ["N", 0.5, 0.8333, 0.3781], ["N", 0.5, 0.3333, 0.3781], ["N", 0.6667, 0.6667, 0.3781], ["N", 0.8333, 1.0, 0.3781], ["N", 0.6667, 0.1667, 0.3781], ["N", 0.8333, 0.5, 0.3781], ["N", 0.0, 0.8333, 0.3781], ["N", 1.0, 0.3333, 0.3781], ["H", 0.3333, 1.0, 0.3554], ["H", 0.1667, 0.1667, 0.3554], ["H", 0.3333, 0.5, 0.3554], ["H", 0.5, 0.8333, 0.3554], ["H", 0.6667, 0.6667, 0.3554], ["H", 0.6667, 0.1667, 0.3554], ["H", 0.8333, 0.5, 0.3554], ["H", 0.0, 0.8333, 0.3554], ["H", 1.0, 0.3333, 0.3554], ["Ga", 0.995, 0.5014, 0.0022], ["Ga", 0.1697, 0.8376, 0.0006], ["Ga", 0.0014, 0.9999, 0.9978], ["Ga", 0.1585, 0.3313, 0.9996], ["Ga", 0.3262, 0.6643, 0.9988], ["Ga", 0.3348, 0.1737, 0.9996], ["Ga", 0.4949, 0.5018, 0.0023], ["Ga", 0.6635, 0.8324, 0.9983], ["Ga", 0.4995, 0.0063, 1.0], ["Ga", 0.6652, 0.3407, 0.9986], ["Ga", 0.8284, 0.6678, 0.002], ["Ga", 0.828, 0.1635, 0.0022], ["N", 0.1656, 0.6694, 0.0148], ["N", 0.3336, 0.0058, 0.0141], ["N", 0.164, 0.1681, 0.0136], ["N", 0.3239, 0.4985, 0.0142], ["N", 0.4959, 0.8336, 0.0126], ["N", 0.499, 0.3368, 0.0148], ["N", 0.6627, 0.6692, 0.015], ["N", 0.8323, 0.996, 0.0134], ["N", 0.6645, 0.1714, 0.0145], ["N", 0.8296, 0.5025, 0.0154], ["N", 0.9998, 0.8353, 0.0138], ["N", 0.9953, 0.3327, 0.0146], ["Ga", 0.1673, 0.6674, 0.0578], ["Ga", 0.3337, 0.0011, 0.0575], ["Ga", 0.1662, 0.1666, 0.0572], ["Ga", 0.3315, 0.4998, 0.0576], ["Ga", 0.4996, 0.8332, 0.0568], ["Ga", 0.5003, 0.3333, 0.0577], ["Ga", 0.6664, 0.6675, 0.058], ["Ga", 0.8334, 0.9985, 0.0572], ["Ga", 0.6662, 0.1677, 0.0576], ["Ga", 0.8323, 0.4997, 0.0581], ["Ga", 0.0004, 0.8341, 0.0574], ["Ga", 1.0, 0.3333, 0.058], ["N", 0.0, 0.5, 0.0719], ["N", 0.1667, 0.8333, 0.0719], ["N", 0.0, 0.0, 0.0719], ["N", 0.1667, 0.3333, 0.0719], ["N", 0.3333, 0.6667, 0.0719], ["N", 0.3333, 0.1667, 0.0719], ["N", 0.5, 0.5, 0.0719], ["N", 0.6667, 0.8333, 0.0719], ["N", 0.5, 0.0, 0.0719], ["N", 0.6667, 0.3333, 0.0719], ["N", 0.8333, 0.6667, 0.0719], ["N", 0.8333, 0.1667, 0.0719], ["Ga", 0.0, 0.5, 0.1153], ["Ga", 0.1667, 0.8333, 0.1153], ["Ga", 0.0, 0.0, 0.1153], ["Ga", 0.1667, 0.3333, 0.1153], ["Ga", 0.3333, 0.6667, 0.1153], ["Ga", 0.3333, 0.1667, 0.1153], ["Ga", 0.5, 0.5, 0.1153], ["Ga", 0.6667, 0.8333, 0.1153], ["Ga", 0.5, 0.0, 0.1153], ["Ga", 0.6667, 0.3333, 0.1153], ["Ga", 0.8333, 0.6667, 0.1153], ["Ga", 0.8333, 0.1667, 0.1153], ["N", 0.1667, 0.6667, 0.1295], ["N", 0.3333, 1.0, 0.1295], ["N", 0.1667, 0.1667, 0.1295], ["N", 0.3333, 0.5, 0.1295], ["N", 0.5, 0.8333, 0.1295], ["N", 0.5, 0.3333, 0.1295], ["N", 0.6667, 0.6667, 0.1295], ["N", 0.8333, 1.0, 0.1295], ["N", 0.6667, 0.1667, 0.1295], ["N", 0.8333, 0.5, 0.1295], ["N", 0.0, 0.8333, 0.1295], ["N", 1.0, 0.3333, 0.1295], ["Ga", 0.1667, 0.6667, 0.173], ["Ga", 0.3333, 1.0, 0.173], ["Ga", 0.1667, 0.1667, 0.173], ["Ga", 0.3333, 0.5, 0.173], ["Ga", 0.5, 0.8333, 0.173], ["Ga", 0.5, 0.3333, 0.173], ["Ga", 0.6667, 0.6667, 0.173], ["Ga", 0.8333, 1.0, 0.173], ["Ga", 0.6667, 0.1667, 0.173], ["Ga", 0.8333, 0.5, 0.173], ["Ga", 0.0, 0.8333, 0.173], ["Ga", 1.0, 0.3333, 0.173], ["N", 0.0, 0.5, 0.1872], ["N", 0.1667, 0.8333, 0.1872], ["N", 0.0, 0.0, 0.1872], ["N", 0.1667, 0.3333, 0.1872], ["N", 0.3333, 0.6667, 0.1872], ["N", 0.3333, 0.1667, 0.1872], ["N", 0.5, 0.5, 0.1872], ["N", 0.6667, 0.8333, 0.1872], ["N", 0.5, 0.0, 0.1872], ["N", 0.6667, 0.3333, 0.1872], ["N", 0.8333, 0.6667, 0.1872], ["N", 0.8333, 0.1667, 0.1872], ["Ga", 0.0, 0.5, 0.2306], ["Ga", 0.1667, 0.8333, 0.2306], ["Ga", 0.0, 0.0, 0.2306], ["Ga", 0.1667, 0.3333, 0.2306], ["Ga", 0.3333, 0.6667, 0.2306], ["Ga", 0.3333, 0.1667, 0.2306], ["Ga", 0.5, 0.5, 0.2306], ["Ga", 0.6667, 0.8333, 0.2306], ["Ga", 0.5, 0.0, 0.2306], ["Ga", 0.6667, 0.3333, 0.2306], ["Ga", 0.8333, 0.6667, 0.2306], ["Ga", 0.8333, 0.1667, 0.2306], ["N", 0.1667, 0.6667, 0.2449], ["N", 0.3333, 1.0, 0.2449], ["N", 0.1667, 0.1667, 0.2449], ["N", 0.3333, 0.5, 0.2449], ["N", 0.5, 0.8333, 0.2449], ["N", 0.5, 0.3333, 0.2449], ["N", 0.6667, 0.6667, 0.2449], ["N", 0.8333, 1.0, 0.2449], ["N", 0.6667, 0.1667, 0.2449], ["N", 0.8333, 0.5, 0.2449], ["N", 0.0, 0.8333, 0.2449], ["N", 1.0, 0.3333, 0.2449], ["H", 0.3333, 1.0, 0.2675], ["H", 0.1667, 0.1667, 0.2675], ["H", 0.3333, 0.5, 0.2675], ["H", 0.5, 0.8333, 0.2675], ["H", 0.6667, 0.6667, 0.2675], ["H", 0.6667, 0.1667, 0.2675], ["H", 0.8333, 0.5, 0.2675], ["H", 0.0, 0.8333, 0.2675], ["H", 1.0, 0.3333, 0.2675], ["O", 0.2752, 0.0161, 0.7271], ["Lu", 0.8795, 0.8329, 0.8749], ["O", 0.3651, 0.3978, 0.8511], ["O", 0.4221, 0.4439, 0.7313], ["Lu", 0.4553, 0.5935, 0.874], ["Lu", 0.4397, 0.2674, 0.8767], ["O", 0.8296, 0.2661, 0.7221], ["O", 0.1737, 0.8476, 0.9593], ["Lu", 0.493, 0.817, 0.6931], ["Si", 0.4661, 0.9686, 0.882], ["O", 0.9888, 0.333, 0.8482], ["O", 0.5973, 0.0005, 0.7219], ["Lu", 0.6613, 0.1663, 0.6875], ["O", 0.0679, 0.8643, 0.7795], ["Lu", 0.5684, 0.1795, 0.8178], ["O", 0.6129, 0.0296, 0.9006], ["O", 0.9389, 0.0765, 0.8873], ["Lu", 0.4045, 0.3807, 0.805], ["Lu", 0.9633, 0.1428, 0.9335], ["O", 0.7826, 0.0283, 0.8292], ["O", 0.5016, 0.9887, 0.6651], ["O", 0.1597, 0.3649, 0.6619], ["O", 0.0478, 0.5956, 0.9037], ["Lu", 0.0126, 0.1934, 0.6874], ["O", 0.6896, 0.2756, 0.8593], ["O", 0.2579, 0.4542, 0.7944], ["Lu", 0.7977, 0.1462, 0.8684], ["O", 0.0404, 0.8441, 0.9051], ["O", 0.5569, 0.2369, 0.725], ["O", 0.4852, 0.9758, 0.8465], ["O", 0.3736, 0.8026, 0.8926], ["Lu", 0.8101, 0.833, 0.6936], ["O", 0.8665, 0.6376, 0.8612], ["Lu", 0.6943, 0.2029, 0.9372], ["O", 0.4817, 0.5137, 0.9622], ["O", 0.1988, 0.688, 0.7846], ["Lu", 0.6468, 0.7804, 0.8019], ["O", 0.2808, 0.7442, 0.717], ["O", 0.6975, 0.5366, 0.7293], ["O", 0.9985, 0.5172, 0.962], ["Lu", 0.1599, 0.9493, 0.6848], ["O", 0.854, 0.8431, 0.8255], ["Lu", 0.0515, 0.0079, 0.7475], ["O", 0.3127, 0.6605, 0.9567], ["Lu", 0.3809, 0.2455, 0.709], ["O", 0.1077, 0.4109, 0.7155], ["Lu", 0.3876, 0.8156, 0.8086], ["Si", 0.9112, 0.0121, 0.8169], ["Lu", 0.1398, 0.2714, 0.866], ["O", 0.5112, 0.0169, 0.9587], ["O", 0.8953, 0.5108, 0.794], ["O", 0.6694, 0.7404, 0.8925], ["Lu", 0.1346, 0.5001, 0.9318], ["O", 0.2406, 0.1955, 0.8994], ["O", 0.1624, 0.7901, 0.6624], ["Lu", 0.2152, 0.3592, 0.7523], ["O", 0.3589, 0.6658, 0.6611], ["O", 0.9652, 0.5348, 0.7303], ["Lu", 0.1291, 0.7513, 0.7466], ["O", 0.0236, 0.0142, 0.9562], ["O", 0.8881, 0.2918, 0.9082], ["O", 0.093, 0.6221, 0.8423], ["O", 0.6679, 0.1811, 0.7758], ["O", 0.8207, 0.6733, 0.9606], ["Lu", 0.0788, 0.4801, 0.8059], ["Lu", 0.3362, 0.3607, 0.9344], ["O", 0.8164, 0.6761, 0.6642], ["Si", 0.9745, 0.3921, 0.7342], ["O", 0.8926, 0.0039, 0.7808], ["O", 0.1211, 0.8856, 0.843], ["O", 0.3905, 0.194, 0.8332], ["O", 0.6093, 0.7176, 0.72], ["O", 0.8152, 0.1429, 0.9615], ["Lu", 0.485, 0.84, 0.9378], ["O", 0.3213, 0.1536, 0.6663], ["Lu", 0.7614, 0.0693, 0.7547], ["O", 0.831, 0.1679, 0.6638], ["Lu", 0.9689, 0.7061, 0.8171], ["O", 0.067, 0.1129, 0.829], ["O", 0.484, 0.7015, 0.8319], ["Lu", 0.4661, 0.0447, 0.7487], ["O", 0.3331, 0.1923, 0.9589], ["Lu", 0.2167, 0.0364, 0.8092], ["O", 0.6706, 0.3512, 0.9583], ["O", 0.5646, 0.8885, 0.78], ["Lu", 0.1606, 0.7797, 0.8763], ["Lu", 0.9047, 0.4632, 0.8691], ["O", 0.243, 0.202, 0.7769], ["O", 0.9693, 0.5004, 0.6637], ["Lu", 0.6509, 0.6377, 0.9349], ["Lu", 0.8196, 0.5234, 0.6897], ["O", 0.582, 0.6021, 0.7749], ["O", 0.8825, 0.0207, 0.7218], ["O", 0.6658, 0.3461, 0.6656], ["O", 0.9961, 0.8305, 0.7174], ["Si", 0.5788, 0.579, 0.7388], ["O", 0.3815, 1.0, 0.7929], ["O", 0.9987, 0.3384, 0.7661], ["O", 0.1382, 0.3261, 0.9562], ["O", 0.6657, 0.8429, 0.6644], ["Lu", 0.725, 0.395, 0.7631], ["Lu", 0.2042, 0.0205, 0.9314], ["O", 0.5148, 0.456, 0.9036], ["O", 0.2551, 0.4616, 0.8988], ["O", 0.1658, 0.1903, 0.7188], ["O", 0.3743, 0.0396, 0.8934], ["Lu", 0.1708, 0.5859, 0.6831], ["Lu", 0.9932, 0.6852, 0.9404], ["O", 0.6435, 0.8124, 0.9567], ["O", 0.0011, 0.0007, 0.6654], ["O", 0.5813, 0.3598, 0.7951]]}, "structure_after_r2scan": {"lattice_angstrom": [[9.567, 5.524, 0.0], [-9.567, 5.524, 0.0], [0.0, 0.0, 45.042]], "sites_fractional": [["Ga", 0.9927, 0.4934, 0.6226], ["Ga", 0.1664, 0.8211, 0.622], ["Ga", 0.0008, 0.9979, 0.6243], ["Ga", 0.1646, 0.3348, 0.623], ["Ga", 0.3395, 0.6666, 0.6215], ["Ga", 0.3297, 0.1627, 0.6246], ["Ga", 0.5, 0.4997, 0.6153], ["Ga", 0.6672, 0.8364, 0.6248], ["Ga", 0.4978, 0.9957, 0.6245], ["Ga", 0.6662, 0.3324, 0.6234], ["Ga", 0.8334, 0.6675, 0.6233], ["Ga", 0.8339, 0.164, 0.622], ["N", 0.1661, 0.656, 0.6078], ["N", 0.3319, 0.9969, 0.6095], ["N", 0.1661, 0.1661, 0.6095], ["N", 0.3334, 0.4977, 0.6073], ["N", 0.503, 0.8347, 0.6082], ["N", 0.4976, 0.3298, 0.6093], ["N", 0.6669, 0.6685, 0.6088], ["N", 0.8351, 0.9967, 0.6087], ["N", 0.6643, 0.165, 0.6092], ["N", 0.8293, 0.4999, 0.6084], ["N", 0.0016, 0.8315, 0.6092], ["N", 0.997, 0.3315, 0.6075], ["Ga", 0.1662, 0.6649, 0.5651], ["Ga", 0.3337, 0.9996, 0.566], ["Ga", 0.1662, 0.1663, 0.5661], ["Ga", 0.3314, 0.4995, 0.5642], ["Ga", 0.5011, 0.8345, 0.5654], ["Ga", 0.4996, 0.3307, 0.5649], ["Ga", 0.6688, 0.6694, 0.5649], ["Ga", 0.834, 0.9996, 0.5657], ["Ga", 0.6662, 0.1659, 0.5659], ["Ga", 0.8331, 0.5001, 0.5654], ["Ga", 0.0006, 0.8339, 0.5658], ["Ga", 0.9994, 0.3333, 0.5651], ["N", 0.0, 0.5, 0.5511], ["N", 0.1667, 0.8333, 0.5511], ["N", 0.0, 0.0, 0.5511], ["N", 0.1667, 0.3333, 0.5511], ["N", 0.3333, 0.6667, 0.5511], ["N", 0.3333, 0.1667, 0.5511], ["N", 0.5, 0.5, 0.5511], ["N", 0.6667, 0.8333, 0.5511], ["N", 0.5, 0.0, 0.5511], ["N", 0.6667, 0.3333, 0.5511], ["N", 0.8333, 0.6667, 0.5511], ["N", 0.8333, 0.1667, 0.5511], ["Ga", 0.0, 0.5, 0.5076], ["Ga", 0.1667, 0.8333, 0.5076], ["Ga", 0.0, 0.0, 0.5076], ["Ga", 0.1667, 0.3333, 0.5076], ["Ga", 0.3333, 0.6667, 0.5076], ["Ga", 0.3333, 0.1667, 0.5076], ["Ga", 0.5, 0.5, 0.5076], ["Ga", 0.6667, 0.8333, 0.5076], ["Ga", 0.5, 0.0, 0.5076], ["Ga", 0.6667, 0.3333, 0.5076], ["Ga", 0.8333, 0.6667, 0.5076], ["Ga", 0.8333, 0.1667, 0.5076], ["N", 0.1667, 0.6667, 0.4934], ["N", 0.3333, 1.0, 0.4934], ["N", 0.1667, 0.1667, 0.4934], ["N", 0.3333, 0.5, 0.4934], ["N", 0.5, 0.8333, 0.4934], ["N", 0.5, 0.3333, 0.4934], ["N", 0.6667, 0.6667, 0.4934], ["N", 0.8333, 1.0, 0.4934], ["N", 0.6667, 0.1667, 0.4934], ["N", 0.8333, 0.5, 0.4934], ["N", 0.0, 0.8333, 0.4934], ["N", 1.0, 0.3333, 0.4934], ["Ga", 0.1667, 0.6667, 0.4499], ["Ga", 0.3333, 1.0, 0.4499], ["Ga", 0.1667, 0.1667, 0.4499], ["Ga", 0.3333, 0.5, 0.4499], ["Ga", 0.5, 0.8333, 0.4499], ["Ga", 0.5, 0.3333, 0.4499], ["Ga", 0.6667, 0.6667, 0.4499], ["Ga", 0.8333, 1.0, 0.4499], ["Ga", 0.6667, 0.1667, 0.4499], ["Ga", 0.8333, 0.5, 0.4499], ["Ga", 0.0, 0.8333, 0.4499], ["Ga", 1.0, 0.3333, 0.4499], ["N", 0.0, 0.5, 0.4357], ["N", 0.1667, 0.8333, 0.4357], ["N", 0.0, 0.0, 0.4357], ["N", 0.1667, 0.3333, 0.4357], ["N", 0.3333, 0.6667, 0.4357], ["N", 0.3333, 0.1667, 0.4357], ["N", 0.5, 0.5, 0.4357], ["N", 0.6667, 0.8333, 0.4357], ["N", 0.5, 0.0, 0.4357], ["N", 0.6667, 0.3333, 0.4357], ["N", 0.8333, 0.6667, 0.4357], ["N", 0.8333, 0.1667, 0.4357], ["Ga", 0.0, 0.5, 0.3923], ["Ga", 0.1667, 0.8333, 0.3923], ["Ga", 0.0, 0.0, 0.3923], ["Ga", 0.1667, 0.3333, 0.3923], ["Ga", 0.3333, 0.6667, 0.3923], ["Ga", 0.3333, 0.1667, 0.3923], ["Ga", 0.5, 0.5, 0.3923], ["Ga", 0.6667, 0.8333, 0.3923], ["Ga", 0.5, 0.0, 0.3923], ["Ga", 0.6667, 0.3333, 0.3923], ["Ga", 0.8333, 0.6667, 0.3923], ["Ga", 0.8333, 0.1667, 0.3923], ["N", 0.1667, 0.6667, 0.3781], ["N", 0.3333, 1.0, 0.3781], ["N", 0.1667, 0.1667, 0.3781], ["N", 0.3333, 0.5, 0.3781], ["N", 0.5, 0.8333, 0.3781], ["N", 0.5, 0.3333, 0.3781], ["N", 0.6667, 0.6667, 0.3781], ["N", 0.8333, 1.0, 0.3781], ["N", 0.6667, 0.1667, 0.3781], ["N", 0.8333, 0.5, 0.3781], ["N", 0.0, 0.8333, 0.3781], ["N", 1.0, 0.3333, 0.3781], ["H", 0.3333, 1.0, 0.3554], ["H", 0.1667, 0.1667, 0.3554], ["H", 0.3333, 0.5, 0.3554], ["H", 0.5, 0.8333, 0.3554], ["H", 0.6667, 0.6667, 0.3554], ["H", 0.6667, 0.1667, 0.3554], ["H", 0.8333, 0.5, 0.3554], ["H", 0.0, 0.8333, 0.3554], ["H", 1.0, 0.3333, 0.3554], ["Ga", 0.9986, 0.5021, 0.0023], ["Ga", 0.1732, 0.8382, 0.0008], ["Ga", 0.0055, 0.0005, 0.9977], ["Ga", 0.1627, 0.3319, 0.9998], ["Ga", 0.3304, 0.6662, 0.9989], ["Ga", 0.3375, 0.1737, 1.0], ["Ga", 0.4982, 0.5023, 0.0026], ["Ga", 0.6674, 0.8332, 0.9987], ["Ga", 0.5032, 0.0071, 1.0], ["Ga", 0.6684, 0.3404, 0.9987], ["Ga", 0.8325, 0.6681, 0.0021], ["Ga", 0.8315, 0.1643, 0.0023], ["N", 0.1693, 0.6703, 0.0149], ["N", 0.3371, 0.0064, 0.0142], ["N", 0.167, 0.1686, 0.0139], ["N", 0.3277, 0.4997, 0.0142], ["N", 0.4998, 0.8348, 0.0129], ["N", 0.5023, 0.3372, 0.0149], ["N", 0.6666, 0.6695, 0.015], ["N", 0.8362, 0.9969, 0.0135], ["N", 0.6681, 0.1717, 0.0146], ["N", 0.8328, 0.5026, 0.0154], ["N", 0.0033, 0.8358, 0.0139], ["N", 0.999, 0.3334, 0.0146], ["Ga", 0.1677, 0.6676, 0.0578], ["Ga", 0.3342, 0.0012, 0.0575], ["Ga", 0.1665, 0.1667, 0.0572], ["Ga", 0.3318, 0.5, 0.0576], ["Ga", 0.5, 0.8334, 0.0568], ["Ga", 0.5007, 0.3333, 0.0577], ["Ga", 0.6669, 0.6676, 0.058], ["Ga", 0.834, 0.9986, 0.0571], ["Ga", 0.6665, 0.1677, 0.0576], ["Ga", 0.8325, 0.4997, 0.0581], ["Ga", 0.0007, 0.8343, 0.0574], ["Ga", 0.0003, 0.3333, 0.0579], ["N", 0.0, 0.5, 0.0719], ["N", 0.1667, 0.8333, 0.0719], ["N", 0.0, 0.0, 0.0719], ["N", 0.1667, 0.3333, 0.0719], ["N", 0.3333, 0.6667, 0.0719], ["N", 0.3333, 0.1667, 0.0719], ["N", 0.5, 0.5, 0.0719], ["N", 0.6667, 0.8333, 0.0719], ["N", 0.5, 0.0, 0.0719], ["N", 0.6667, 0.3333, 0.0719], ["N", 0.8333, 0.6667, 0.0719], ["N", 0.8333, 0.1667, 0.0719], ["Ga", 0.0, 0.5, 0.1153], ["Ga", 0.1667, 0.8333, 0.1153], ["Ga", 0.0, 0.0, 0.1153], ["Ga", 0.1667, 0.3333, 0.1153], ["Ga", 0.3333, 0.6667, 0.1153], ["Ga", 0.3333, 0.1667, 0.1153], ["Ga", 0.5, 0.5, 0.1153], ["Ga", 0.6667, 0.8333, 0.1153], ["Ga", 0.5, 0.0, 0.1153], ["Ga", 0.6667, 0.3333, 0.1153], ["Ga", 0.8333, 0.6667, 0.1153], ["Ga", 0.8333, 0.1667, 0.1153], ["N", 0.1667, 0.6667, 0.1295], ["N", 0.3333, 1.0, 0.1295], ["N", 0.1667, 0.1667, 0.1295], ["N", 0.3333, 0.5, 0.1295], ["N", 0.5, 0.8333, 0.1295], ["N", 0.5, 0.3333, 0.1295], ["N", 0.6667, 0.6667, 0.1295], ["N", 0.8333, 1.0, 0.1295], ["N", 0.6667, 0.1667, 0.1295], ["N", 0.8333, 0.5, 0.1295], ["N", 0.0, 0.8333, 0.1295], ["N", 1.0, 0.3333, 0.1295], ["Ga", 0.1667, 0.6667, 0.173], ["Ga", 0.3333, 1.0, 0.173], ["Ga", 0.1667, 0.1667, 0.173], ["Ga", 0.3333, 0.5, 0.173], ["Ga", 0.5, 0.8333, 0.173], ["Ga", 0.5, 0.3333, 0.173], ["Ga", 0.6667, 0.6667, 0.173], ["Ga", 0.8333, 1.0, 0.173], ["Ga", 0.6667, 0.1667, 0.173], ["Ga", 0.8333, 0.5, 0.173], ["Ga", 0.0, 0.8333, 0.173], ["Ga", 1.0, 0.3333, 0.173], ["N", 0.0, 0.5, 0.1872], ["N", 0.1667, 0.8333, 0.1872], ["N", 0.0, 0.0, 0.1872], ["N", 0.1667, 0.3333, 0.1872], ["N", 0.3333, 0.6667, 0.1872], ["N", 0.3333, 0.1667, 0.1872], ["N", 0.5, 0.5, 0.1872], ["N", 0.6667, 0.8333, 0.1872], ["N", 0.5, 0.0, 0.1872], ["N", 0.6667, 0.3333, 0.1872], ["N", 0.8333, 0.6667, 0.1872], ["N", 0.8333, 0.1667, 0.1872], ["Ga", 0.0, 0.5, 0.2306], ["Ga", 0.1667, 0.8333, 0.2306], ["Ga", 0.0, 0.0, 0.2306], ["Ga", 0.1667, 0.3333, 0.2306], ["Ga", 0.3333, 0.6667, 0.2306], ["Ga", 0.3333, 0.1667, 0.2306], ["Ga", 0.5, 0.5, 0.2306], ["Ga", 0.6667, 0.8333, 0.2306], ["Ga", 0.5, 0.0, 0.2306], ["Ga", 0.6667, 0.3333, 0.2306], ["Ga", 0.8333, 0.6667, 0.2306], ["Ga", 0.8333, 0.1667, 0.2306], ["N", 0.1667, 0.6667, 0.2449], ["N", 0.3333, 1.0, 0.2449], ["N", 0.1667, 0.1667, 0.2449], ["N", 0.3333, 0.5, 0.2449], ["N", 0.5, 0.8333, 0.2449], ["N", 0.5, 0.3333, 0.2449], ["N", 0.6667, 0.6667, 0.2449], ["N", 0.8333, 1.0, 0.2449], ["N", 0.6667, 0.1667, 0.2449], ["N", 0.8333, 0.5, 0.2449], ["N", 0.0, 0.8333, 0.2449], ["N", 1.0, 0.3333, 0.2449], ["H", 0.3333, 1.0, 0.2675], ["H", 0.1667, 0.1667, 0.2675], ["H", 0.3333, 0.5, 0.2675], ["H", 0.5, 0.8333, 0.2675], ["H", 0.6667, 0.6667, 0.2675], ["H", 0.6667, 0.1667, 0.2675], ["H", 0.8333, 0.5, 0.2675], ["H", 0.0, 0.8333, 0.2675], ["H", 1.0, 0.3333, 0.2675], ["O", 0.305, 0.0432, 0.7251], ["Lu", 0.8886, 0.8353, 0.8762], ["O", 0.3792, 0.4001, 0.8514], ["O", 0.4383, 0.4503, 0.731], ["Lu", 0.4653, 0.594, 0.8743], ["Lu", 0.458, 0.271, 0.8767], ["O", 0.8624, 0.241, 0.7185], ["O", 0.1809, 0.8493, 0.9596], ["Lu", 0.4988, 0.8167, 0.6938], ["Si", 0.4842, 0.9755, 0.8818], ["O", 0.9999, 0.3268, 0.8484], ["O", 0.6053, 0.0024, 0.7223], ["Lu", 0.6761, 0.164, 0.6868], ["O", 0.0941, 0.8723, 0.7795], ["Lu", 0.5975, 0.194, 0.8173], ["O", 0.6275, 0.0258, 0.9014], ["O", 0.9505, 0.0725, 0.8879], ["Lu", 0.4274, 0.3888, 0.8051], ["Lu", 0.9712, 0.144, 0.9337], ["O", 0.8063, 0.0246, 0.8301], ["O", 0.5102, 0.9893, 0.6652], ["O", 0.1593, 0.3596, 0.6621], ["O", 0.0585, 0.5931, 0.9047], ["Lu", 0.0162, 0.1885, 0.6884], ["O", 0.7068, 0.2794, 0.8608], ["O", 0.2721, 0.4524, 0.7954], ["Lu", 0.8093, 0.1405, 0.8683], ["O", 0.0563, 0.8476, 0.9044], ["O", 0.5899, 0.2626, 0.7239], ["O", 0.5188, 0.9909, 0.8469], ["O", 0.3842, 0.8084, 0.8915], ["Lu", 0.8188, 0.8259, 0.6946], ["O", 0.8932, 0.647, 0.8622], ["Lu", 0.7028, 0.2035, 0.9363], ["O", 0.4882, 0.5132, 0.9624], ["O", 0.2283, 0.6943, 0.7859], ["Lu", 0.6685, 0.7823, 0.804], ["O", 0.2728, 0.7441, 0.7174], ["O", 0.7166, 0.5597, 0.729], ["O", 0.0069, 0.5195, 0.9623], ["Lu", 0.176, 0.9459, 0.6855], ["O", 0.882, 0.8457, 0.8261], ["Lu", 0.0719, 0.0102, 0.7469], ["O", 0.3221, 0.6649, 0.9569], ["Lu", 0.397, 0.2533, 0.7071], ["O", 0.1311, 0.4252, 0.7167], ["Lu", 0.4145, 0.8302, 0.8087], ["Si", 0.9376, 0.0145, 0.8172], ["Lu", 0.1548, 0.2722, 0.8657], ["O", 0.5203, 0.0173, 0.9589], ["O", 0.9414, 0.5522, 0.786], ["O", 0.6807, 0.7415, 0.8931], ["Lu", 0.1457, 0.5006, 0.9327], ["O", 0.2545, 0.1965, 0.8993], ["O", 0.1697, 0.7865, 0.6616], ["Lu", 0.2325, 0.3627, 0.7523], ["O", 0.3633, 0.6655, 0.6616], ["O", 0.9504, 0.5081, 0.7282], ["Lu", 0.1143, 0.7219, 0.75], ["O", 0.0316, 0.0146, 0.9563], ["O", 0.9013, 0.2899, 0.9084], ["O", 0.0981, 0.6088, 0.8427], ["O", 0.6971, 0.2004, 0.7742], ["O", 0.8284, 0.6722, 0.9607], ["Lu", 0.1016, 0.4855, 0.8051], ["Lu", 0.345, 0.3596, 0.9342], ["O", 0.8185, 0.669, 0.6641], ["Si", 0.9854, 0.3817, 0.7332], ["O", 0.9229, 0.0146, 0.7813], ["O", 0.1721, 0.8844, 0.8399], ["O", 0.4178, 0.2049, 0.8326], ["O", 0.6133, 0.7256, 0.7209], ["O", 0.8227, 0.1454, 0.9616], ["Lu", 0.496, 0.8429, 0.9374], ["O", 0.326, 0.1534, 0.6654], ["Lu", 0.7763, 0.0654, 0.755], ["O", 0.8377, 0.1607, 0.6622], ["Lu", 0.9947, 0.7162, 0.8177], ["O", 0.0927, 0.1114, 0.8302], ["O", 0.5026, 0.7073, 0.833], ["Lu", 0.4863, 0.0653, 0.7477], ["O", 0.3383, 0.1918, 0.9594], ["Lu", 0.2465, 0.0452, 0.8082], ["O", 0.6758, 0.3478, 0.9585], ["O", 0.5965, 0.8964, 0.7816], ["Lu", 0.1712, 0.7714, 0.8762], ["Lu", 0.9202, 0.4589, 0.8703], ["O", 0.2745, 0.2123, 0.7769], ["O", 0.9701, 0.4958, 0.6633], ["Lu", 0.658, 0.6372, 0.9356], ["Lu", 0.815, 0.5109, 0.6888], ["O", 0.5921, 0.6057, 0.7754], ["O", 0.8942, 0.0084, 0.7229], ["O", 0.6633, 0.3359, 0.6647], ["O", 0.0155, 0.8294, 0.7183], ["Si", 0.5897, 0.5889, 0.7391], ["O", 0.4167, 0.0166, 0.7925], ["O", 0.0109, 0.3399, 0.7663], ["O", 0.1476, 0.3263, 0.9566], ["O", 0.6721, 0.8384, 0.6653], ["Lu", 0.7452, 0.4141, 0.762], ["Lu", 0.2158, 0.0224, 0.9309], ["O", 0.5264, 0.4586, 0.9039], ["O", 0.2667, 0.4638, 0.8993], ["O", 0.1792, 0.1975, 0.7191], ["O", 0.4023, 0.0546, 0.8944], ["Lu", 0.1733, 0.5889, 0.683], ["Lu", 0.0024, 0.6874, 0.9402], ["O", 0.6501, 0.8121, 0.9572], ["O", 0.0081, 0.9947, 0.6661], ["O", 0.6192, 0.3836, 0.7979]]}, "definitions": "The barrier for holes is the channel's valence edge less the insulator's, and that for electrons is the insulator's conduction edge less the channel's. By our own rule, the glass's valence edge passes over one filled level for every 20 anions, which in oxides usually puts it 0.2 to 0.7 eV under the highest, and with nitrogen can put it further. Its conduction edge passes over up to as many empty levels that are spread over fewer than ten atoms.", "run_times": ["r²SCAN and HSE06 on the channel's crystal (4 atoms): 11 s on 16 vCPUs (Intel Xeon).", "melt, quench and vibrations of the glass with PET-MAD, 6 runs (102 atoms): 2,100 to 2,197 s each on 4 vCPUs (AMD EPYC).", "r²SCAN relaxation of the glass in the DFT code, 6 runs (102 atoms): 210 to 1,377 s each on 16 vCPUs (AMD EPYC, Intel Xeon).", "levels of the glass in the DFT code, once with HSE06 and twice with dielectric-dependent PBE0, 6 runs (102 atoms): 785 to 1,165 s each on 16 vCPUs (AMD EPYC, Intel Xeon).", "melt and quench of the insulator on the channel with PET-MAD, 10 runs (279 atoms): 809 to 3,056 s each on 16 vCPUs (AMD EPYC, Intel Xeon).", "r²SCAN relaxation of the stack in the DFT code, 10 runs (369 atoms): 458 to 1,042 s each on 16 vCPUs (Intel Xeon)."]}